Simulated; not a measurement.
{"formula": "Ca2InGaTe5", "space_group": "Cmc2_1", "property": "Bader charges", "method": {"name": "r²SCAN+rVV10, with Bader's analysis of the density", "program": "our DFT code", "known_error": "In our tests on over 100 crystals, our DFT code's and VASP's mean charges of an element differed by 0.01 e in the median, and by about 0.3 e at most, in perchlorates, where our DFT code's match a calculation with all the electrons."}, "notes": ["Sites are numbered by element in the order of the structure's list, and are given only where an element's atoms differ by 0.05 e or more.", "A Bader charge is not an oxidation state: in a salt it's usually smaller, and in an alloy it also counts how the atoms share the space.", "Our own script averages the atoms' charges, and gives any maximum of the density on a bond between two like atoms of a non-metal or metalloid to those atoms.", "The values leave out spin–orbit coupling.", "The remaining notes are on the crystal's structure and ground state.", "Without spin–orbit coupling, a narrow gap in r²SCAN+rVV10 of a compound of Sb, Te, Hg or Tl can be too wide as well as too narrow.", "With spin–orbit coupling a gap in r²SCAN+rVV10 is usually too narrow, so it needn't be nearer the real one than the gap without."], "values": {"mean_charges_e": {"Ca": 1.5, "In": 0.9, "Ga": 0.67, "Te": -0.91}, "charges_of_unlike_sites_e": {"Te1": -0.71, "Te2": -0.96, "Te3": -0.72, "Te4": -1.13, "Te5": -1.04}, "mean_basin_volumes_Å3": {"Ca": 15.6, "In": 20.4, "Ga": 17.0, "Te": 41.6}}, "structure": {"cell": {"a": 4.212, "b": 20.133, "c": 13.049}, "sites": [["Ca", "4a", 0, 0.1091, 0], ["Ca", "4a", 0, 0.1161, 0.3722], ["In", "4a", 0, 0.2271, 0.6453], ["Ga", "4a", 0, 0.4344, 0.22], ["Te", "4a", 0, 0.0431, 0.6054], ["Te", "4a", 0, 0.2795, 0.9888], ["Te", "4a", 0, 0.3129, 0.2951], ["Te", "4a", 0, 0.3649, 0.6796], ["Te", "4a", 0, 0.4951, 0.3937]], "relaxed_in": "r²SCAN+rVV10", "starting_structure": "a calculated one from the Alexandria database"}, "ground_state": {"method": "r²SCAN+rVV10", "program": "our DFT code", "energy_above_hull_meV_per_atom": 68, "magnetic_order": "none"}, "run_times": {"this_property": ["Our DFT code, r²SCAN+rVV10 single point with Bader charges (18 atoms, 80 k-points): 38 s on 16 vCPUs (AMD EPYC)."]}}